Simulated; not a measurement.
{"formula": "Sr2GdRuO6", "space_group": "P2_1/c", "property": "Bader charges", "method": {"name": "r²SCAN, with Bader's analysis of the density", "program": "our DFT code", "known_error": "In our tests on over 100 crystals, our DFT code's and VASP's mean charges of an element differed by 0.01 e in the median, and by about 0.3 e at most, in perchlorates, where our DFT code's match a calculation with all the electrons."}, "notes": ["A Bader charge is not an oxidation state: in a salt it's usually smaller, and in an alloy it also counts how the atoms share the space.", "Our own script averages the atoms' charges, and gives any maximum of the density on a bond between two like atoms of a non-metal or metalloid to those atoms.", "The remaining notes are on the crystal's structure and ground state.", "r²SCAN can choose the wrong magnetic order, or give one to a crystal that really has none."], "caution": "The crystal's structure or ground state is in some doubt; see the notes after the results.", "structure": {"cell": {"a": 5.792, "b": 5.852, "c": 10.013, "beta": 124.9}, "sites": [["Sr", "4e", 0.2596, 0.0374, 0.7507], ["Gd", "2a", 0, 0, 0], ["Ru", "2d", 0.5, 0, 0.5], ["O", "4e", 0.1922, 0.0203, 0.2689], ["O", "4e", 0.2713, 0.6959, 0.0397], ["O", "4e", 0.3498, 0.23, 0.0422]], "relaxed_in": "r²SCAN", "starting_structure": "a calculated one from the Materials Project"}, "values": {"mean_charges_e": {"Sr": 1.62, "Gd": 2.09, "Ru": 2.15, "O": -1.25}, "mean_basin_volumes_Å3": {"Sr": 16.6, "Gd": 13.9, "Ru": 9.7, "O": 13.7}}, "ground_state": {"method": "r²SCAN", "program": "our DFT code", "energy_above_hull_meV_per_atom": 0, "magnetic_order": "antiferromagnetic"}, "notes_on_the_results": {"notes": ["The remaining notes are on the crystal's structure and ground state.", "In rougher runs, whose k-points may differ, another magnetic order has nearly the lowest one's energy, and a gap in r²SCAN that is about 0.4 eV wider.", "Without a U, the gap in r²SCAN of a compound with moments on an open d shell can be several times too narrow.", "The ground state leaves out spin–orbit coupling, which is strong on Ru, and can change or remove the moments, and with them the order and any gap."]}, "run_times": {"this_property": ["Our DFT code, r²SCAN single point with Bader charges (40 atoms, 80 k-points, spin-polarised): 2.0 min on 16 vCPUs (AMD EPYC)."]}}